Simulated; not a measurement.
{"formula": "Mg2VPd8", "space_group": "C2/m", "property": "altermagnetism and spin splitting", "method": {"name": "r²SCAN", "program": "dft", "known_error": "Its classing of a given order agreed with a second analysis for all 137 antiferromagnets in our tests, so it is as sure as the calculated order and structure."}, "notes": ["The remaining notes are on the crystal's structure and ground state.", "r²SCAN can give a metal moments that are too large, or that the real one lacks, and can choose the wrong order."], "values": {"is_altermagnet": false, "largest_spin_moment_within_a_sphere_μB": 1.76}, "structure": {"cell": {"a": 13.982, "b": 3.996, "c": 6.185, "beta": 106.28}, "sites": [["Mg", "4i", 0.2779, 0, 0.3481], ["V", "2a", 0, 0, 0], ["Pd", "4i", 0.0938, 0, 0.4496], ["Pd", "4i", 0.1777, 0, 0.9132], ["Pd", "4i", 0.3622, 0, 0.8196], ["Pd", "4i", 0.4588, 0, 0.2725]], "relaxed_in": "r²SCAN", "starting_structure": "a calculated one from the Alexandria database"}, "ground_state": {"method": "r²SCAN", "program": "dft", "energy_above_hull_meV_per_atom": 48, "magnetic_order": "antiferromagnetic"}, "notes_on_the_results": {"notes": ["In the calculated order, spins are opposed in all of the V–V pairs at 4.00 Å. The real crystal's pattern can be another.", "It isn't an altermagnet, since a translation takes one spin's atoms to the other's, which makes the two spins' bands the same at every k-point. None of the orders that were searched is one."]}}